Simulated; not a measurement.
{"formula": "BaGa4Se7", "space_group": "Pc", "property": "relaxed structure and ground state", "method": {"name": "r²SCAN+D3", "program": "dft", "in_general": "The crystal is relaxed with density functional theory in a plane-wave PAW code, using r²SCAN+D3, with spin. That is r²SCAN, a meta-GGA functional, with the D3(BJ) correction for dispersion forces. DFT starts from a learned potential's guess (PET-MAD or PET-OMat) where that lies near the starting structure, and from the starting structure too where the guess goes far. A few collinear magnetic orders are tried wherever a moment survives, and the relaxation keeps the starting symmetry unless such an order lowers it. All this is at 0 K, for perfectly ordered crystals, without zero-point energy, spin–orbit coupling or a Hubbard U. D3 adds an attraction between pairs of atoms, whose strength goes by their elements and their numbers of neighbours. It is used with Becke–Johnson damping and without its three-body term. D4 has one, but its pair terms differ too, since they depend on charges and have other fitted numbers. In the binding between layers, chains or molecules, that difference outweighed the triples in about half of 38 crystals that we compared. For some elements the pairs' strength can change abruptly with the number of neighbours, which put steps of up to 75 meV per atom in the energies of their measured crystals as we scaled the cells. Such steps turned up with Cr, Mn, Fe, Co, Ni, Ge, Mo, Tc, Ru, Pd, In, Sn, W, Re, Tl and Pb, though seldom with some of them."}, "structure": {"cell": {"a": 7.647, "b": 6.525, "c": 14.72, "beta": 121.07}, "sites": [["Ba", "2a", 0, 0.145, 0], ["Ga", "2a", 0.0734, 0.3441, 0.3195], ["Ga", "2a", 0.3285, 0.135, 0.8221], ["Ga", "2a", 0.5571, 0.3361, 0.3055], ["Ga", "2a", 0.5667, 0.4884, 0.0467], ["Se", "2a", 0.2385, 0.3949, 0.5046], ["Se", "2a", 0.2362, 0.4798, 0.7375], ["Se", "2a", 0.4656, 0.011, 0.2229], ["Se", "2a", 0.5629, 0.1332, 0.008], ["Se", "2a", 0.7483, 0.4698, 0.7422], ["Se", "2a", 0.7816, 0.3522, 0.4923], ["Se", "2a", 0.9973, 0.0033, 0.7684]], "relaxed_in": "r²SCAN+D3", "starting_structure": "a measured one from the Crystallography Open Database", "before_relaxation": {"space_group": "Pc", "cell": {"a": 7.625, "b": 6.511, "c": 14.702, "beta": 121.24}, "sites": [["Ba", "2a", 0, 0.1465, 0], ["Ga", "2a", 0.0712, 0.3417, 0.3184], ["Ga", "2a", 0.3265, 0.1368, 0.8212], ["Ga", "2a", 0.5567, 0.3341, 0.3055], ["Ga", "2a", 0.5639, 0.4928, 0.0464], ["Se", "2a", 0.2354, 0.3901, 0.5042], ["Se", "2a", 0.2345, 0.4822, 0.7367], ["Se", "2a", 0.4666, 0.008, 0.2231], ["Se", "2a", 0.558, 0.1367, 0.0075], ["Se", "2a", 0.747, 0.4693, 0.7423], ["Se", "2a", 0.7815, 0.3494, 0.4932], ["Se", "2a", 0.9936, 0.0052, 0.7657]]}}, "values": {"volume_Å3_per_atom": 26.22, "density_g_per_cm3": 5.11, "formation_energy_eV_per_atom": -1.037, "band_gap_eV": 2.15, "least_direct_gap_eV": 2.15, "magnetic_order": "none"}, "measured": ["Measured at 93 K: a = 7.625 Å, b = 6.511 Å, c = 14.702 Å and β = 121.24° (Yao et al., Inorganic Chemistry, 2010; COD 4316718). The relaxed volume is 0.8% larger. In the measured cell, the relaxed fractional coordinates put every atom within 0.04 Å of its measured place."], "notes_on_the_results": {"notes": ["Relaxed BaGa₄Se₇: space group Pc, 24 atoms in the primitive cell, 26.22 Å³ per atom, 5.11 g/cm³", "Neighbours: Ba has 12 Se at 3.41 to 4.25 Å [BaSe₁₂ anticuboctahedron; 1 more Se at 5.06 Å]. Ga1, Ga2, Ga3 and Ga4 have 4 Se at 2.36 to 2.49 Å [GaSe₄ tetrahedron, angles 99 to 126°]. Se1, Se3, Se4 and Se7 have 2 Ga at 2.36 to 2.39 Å (99 to 102° apart) and 2 Ba (1 at 3.41 to 3.52 and 1 at 3.95 to 4.25 Å). Se2 and Se5 have 3 Ga at 2.43 to 2.49 Å and 1 Ba at 3.87 to 3.88 Å. Se6 has 2 Ga at 2.38 and 2.41 Å (101° apart) and 2 Ba at 3.62 and 3.66 Å. The shortest Ga–Ga distance is 3.61 Å.", "Formation energy: −1.037 eV per atom, from bcc Ba (space group Im-3m), α-Ga (space group Cmce) and trigonal Se (space group P3_121).", "Magnetism: no moments survive from a start with parallel spins.", "Band gap (r²SCAN+D3): 2.15 eV, direct, at Γ."]}, "run_times": {"this_calculation": ["The learned potential PET-MAD, first guess at the structure, which DFT may not use (24 atoms): 13 s on 4 vCPUs (AMD EPYC).", "r²SCAN+D3 single point, 2 runs (24 atoms): 18 s (18 k-points, spin-polarised) and 49 s (64 k-points) on 16 vCPUs.", "r²SCAN+D3 relaxation (24 atoms, 18 k-points, 7 steps): 34 s on 16 vCPUs (Intel Xeon).", "r²SCAN+D3 single point with band energies, 2 runs (24 atoms, 18 k-points): 14 s (bands at 13 k-points) and 31 s (bands at 55 k-points) on 16 vCPUs (AMD EPYC).", "s-dftd3, D3 dispersion energies at several volumes (24 atoms): 1 s on 4 vCPUs (AMD EPYC).", "Together these used 40 vCPU-minutes."]}}